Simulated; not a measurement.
{"formula": "TaNi6Sn", "space_group": "P4/mmm", "property": "optical response and colour of a metal", "method": {"name": "r²SCAN", "program": "dft", "known_error": "In our tests on 21 metals, its reflectance near 633 nm missed the measured one by 4 percentage points in the median, but by 19 to 28 in copper, TiN and AuAl₂, and in an earlier test by 38 in VN."}, "notes": ["The spectrum is that of independent particles, without local fields or spin–orbit coupling. The free electrons' damping isn't calculated, but taken as 0.1 eV. The transitions between bands are smeared by 0.1 eV, and their lifetimes, which would smooth peaks and dips, are left out.", "A reflectance is a flat surface's at normal incidence, and the colour is that of its mirror reflection in daylight. They and ε are means over polarisations. The film is free-standing and has that mean ε, and the sunlight is AM1.5G. The sphere is far smaller than the wavelength, and a value for a range is a mean over photon energy.", "The lowest plasmon is taken as the first energy at which ε₁ rises through zero with an ε₂ under 2, or under 5 if that zero is sharp. The strongest peak of energy loss can lie far higher. Over 8 eV ε₁ often grazes zero, so the plasmon can be many eV wide, and another zero could have counted. Its energy hasn't been tested against measurement."], "values": {"unscreened_plasma_energy_of_free_electrons_eV": 2.49, "least_unscreened_plasma_energy_over_polarisations_eV": 2.25, "polarisation_of_plasmon_and_onset": "across c", "lowest_plasmon_eV": 16.84, "interband_onset_eV": null, "reflectance_percent": {"450 nm": 54, "550 nm": 60, "633 nm": 61, "650 nm": 62}, "permittivity_at_633_nm": {"ε1": -3.5, "ε2": 27}, "interband_ε2": {"0.5 eV": 19, "0.75 eV": 42, "1 eV": 70, "1.25 eV": 51, "1.5 eV": 52, "2 eV": 27, "3 eV": 18, "5 eV": 9.0}, "plasmonic_quality_−ε1/ε2_at_633_nm": 0.13, "colour_CIELAB": {"L*": 81, "a*": 1, "b*": 5, "C*": 5}, "sunlight_absorbed_by_an_opaque_piece_percent": 38, "daylight_through_a_10_nm_film_percent": 18, "width_of_hyperbolic_range_eV": 0.0, "absorption_of_a_small_sphere_in_water_um2_per_um3": {"400 to 700 nm": 12, "700 to 1350 nm": 2.7}, "mean_interband_ε2_from_800_to_2500_nm": 50}, "structure": {"cell": {"a": 3.665, "c": 7.315}, "sites": [["Ta", "1a", 0, 0, 0], ["Ni", "1c", 0.5, 0.5, 0], ["Ni", "1d", 0.5, 0.5, 0.5], ["Ni", "4i", 0, 0.5, 0.2411], ["Sn", "1b", 0, 0, 0.5]], "relaxed_in": "r²SCAN", "starting_structure": "a guess, made by putting other elements into another crystal's structure, and relaxing or resizing it with learned potentials"}, "ground_state": {"method": "r²SCAN", "program": "dft", "energy_above_hull_meV_per_atom": 6, "magnetic_order": "none"}, "notes_on_the_results": {"notes": ["The free electrons' plasma energy is 2.49 eV (2.6 across c and 2.2 along c). The plasmon is given for light polarised across c, where the crystal conducts best. That polarisation's ε₁ first rises through zero at 0.31 eV, but with an ε₂ of 37 that is too damped to count as a plasmon. The lowest zero that is sharp, or has little loss, is the plasmon at 16.84 eV.", "Up to 8 eV, the mean ε₂ of the transitions between bands has a local peak of 70 at 1.0 eV. For light polarised across c, the ε₂ of the transitions between bands is already over 1 at 0.3 eV, the lowest energy that is looked at, so no onset is given. A clear window, in which it stays under 1 just above the plasmon, is looked for only where the plasmon lies under 5 eV.", "At 633 nm, depending on the polarisation, it reflects 62% across c and 59% along c, a contrast of 3 points.", "The absorption of a small sphere of it in water has no strong, clear peak between 0.5 and 5 eV, but rises to 57 μm² per μm³ by 5 eV. The sphere's plasmon needs ε₁ near −3.5 and a small ε₂.", "From 2.72 eV to 3.20 eV, ε₁ is negative for one polarisation and positive for another, and that is the widest of several such stretches. But to count as hyperbolic it has to be larger in size than ε₂ in both, and no such range is 0.05 eV wide. Within that stretch it comes nearest at 2.96 eV, where ε is −4.3 + 19i across c and 0.76 + 17i along c."]}, "run_times": {"this_property": ["r²SCAN single point with independent-particle optics (8 atoms, 576 k-points, 136 bands, k·p interpolation between the k-points): 98 s on 4 vCPUs (AMD EPYC)."]}}